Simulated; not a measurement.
{"formula": "NbNi2Pd3", "space_group": "Cmmm", "property": "orbital make-up of the electronic states", "method": {"name": "r²SCAN, with Löwdin's projections of the states", "program": "our DFT code", "known_error": "In our tests on 61 crystals, our DFT code and VASP agreed within 0.05 eV on a centre and 1 point on a share nine times in ten, but another choice of orbitals often changes a share by 10 to 60% of itself, and typically moves a centre by 0.1 eV, or by 0.3 for an early metal's d and 0.7 for a metal's p."}, "notes": ["Our DFT code projects the states on free atoms' orbitals, made orthogonal by Löwdin's method, and our own script averages over energy, so counts and shares are approximate.", "A shell's centre is the mean energy of the middle 80% of its filled states, over all its element's atoms, and its marks are the means around their 10% and 90% points. Its count includes its share of the bonds, so a formally empty shell has one too.", "Energies are from the Fermi level, and states are counted down to −12 eV, or −17 for Nb 4d. A shell may have gaps between its marks, so its centre is a mean and needn't be a level. Weight in a distant band can pull a mark far out, and the centre too.", "Densities of states are of both spins, and are converged to about 5%, except beside narrow peaks and in dips. Those at the Fermi level are averaged over about 0.1 eV, so beside a steep edge they take in its tail.", "The rest of the states lies in shells that aren't named, such as most elements' outer s, or in no orbital, as between the atoms. Most metals' empty p shells aren't projected on, so their neighbours' counts and shares take in part of that weight."], "values": {"filled_shells": {"Nb 4d": {"electrons_per_atom": 4.1, "centre_eV": -3.38, "lower_mark_eV": -5.6, "upper_mark_eV": -1.0}, "Ni 3d": {"electrons_per_atom": 8.9, "centre_eV": -1.5, "lower_mark_eV": -3.4, "upper_mark_eV": -0.5}, "Pd 4d": {"electrons_per_atom": 9.2, "centre_eV": -3.63, "lower_mark_eV": -5.4, "upper_mark_eV": -1.3}}, "states_at_the_fermi_level_per_eV_per_atom": 0.73, "mean_states_per_eV_per_atom_in_ranges_from_the_fermi_level": {"−1.5 to 0 eV": 1.53, "−0.3 to 0 eV": 0.77, "0 to 0.3 eV": 0.68, "0 to 1.5 eV": 0.77}, "shares_at_the_fermi_level_percent": {"Ni 3d": 42, "Nb 4d": 22, "Pd 4d": 20, "the rest": 17}, "states_at_the_fermi_level_per_eV_per_atom_of_its_element": {"Nb 4d": 0.96, "Ni 3d": 0.91, "Pd 4d": 0.29}}, "structure": {"cell": {"a": 3.85, "b": 11.316, "c": 3.813}, "sites": [["Nb", "2a", 0, 0, 0], ["Ni", "4i", 0, 0.3397, 0], ["Pd", "2c", 0.5, 0, 0.5], ["Pd", "4j", 0, 0.1695, 0.5]], "relaxed_in": "r²SCAN", "starting_structure": "a calculated one from the Alexandria database"}, "ground_state": {"method": "r²SCAN", "program": "our DFT code", "energy_above_hull_meV_per_atom": 115, "magnetic_order": "none"}, "notes_on_the_results": {"notes": ["Within 1.5 eV of the Fermi level the density of states, per eV and atom and averaged over about 0.1 eV, is highest (2.41) at −0.90 eV. Within 1.5 eV of the Fermi level it is lowest (0.34) at +0.40 eV."]}, "run_times": {"this_property": ["Our DFT code, r²SCAN single point with density of states (6 atoms, 900 k-points, 5,508-point k-mesh for the density of states): 14 s on 16 vCPUs (AMD EPYC)."]}}